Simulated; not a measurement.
{"formula": "CsTaTeO6", "space_group": "P312", "property": "orbital make-up of the electronic states", "method": {"name": "r²SCAN, with Löwdin's projections of the states", "program": "our DFT code", "known_error": "In our tests on 61 crystals, our DFT code and VASP agreed within 0.05 eV on a centre and 1 point on a share nine times in ten, but another choice of orbitals often changes a share by 10 to 60% of itself, and typically moves a centre by 0.1 eV, or by 0.3 for an early metal's d and 0.7 for a metal's p."}, "notes": ["Our DFT code projects the states on free atoms' orbitals, made orthogonal by Löwdin's method, and our own script averages over energy, so counts and shares are approximate.", "A shell's centre is the mean energy of the middle 80% of its filled states, over all its element's atoms, and its marks are the means around their 10% and 90% points. Its count includes its share of the bonds, so a formally empty shell has one too.", "What a shell has below the lowest energy that is counted, as in the 2s bands of N, O and F, is left out, so its count can be short.", "Energies are from the valence-band top, and states are counted down to −12 eV, or −17 for Cs 5p and Te 5s. A shell may have gaps between its marks, so its centre is a mean and needn't be a level. Weight in a distant band can pull a mark far out, and the centre too.", "The shares of the highest filled and the lowest empty state are means over any states that are degenerate with them. Those within 0.3 eV can differ, since a flatter band nearby can outweigh that state.", "The rest of the states lies in shells that aren't named, such as most elements' outer s, or in no orbital, as between the atoms. Most metals' empty p shells aren't projected on, so their neighbours' counts and shares take in part of that weight.", "The empty d shell of Cs isn't projected on, so the other atoms' shares take in part of that weight.", "These states are calculated without spin–orbit coupling, which would split Cs 5p, Ta 5d and Te 5p.", "The remaining notes are on the crystal's structure and ground state.", "The gap in r²SCAN is typically 20 to 30% too narrow, by our tests."], "structure": {"cell": {"a": 5.317, "c": 6.726}, "sites": [["Cs", "1a", 0, 0, 0], ["Ta", "1d", "1/3", "2/3", 0.5], ["Te", "1f", "2/3", "1/3", 0.5], ["O", "6l", 0.4003, 0.0086, 0.6634]], "relaxed_in": "r²SCAN", "starting_structure": "a calculated one from the Alexandria database"}, "values": {"filled_shells": {"Cs 5p": {"electrons_per_atom": 6.0, "centre_eV": -5.22, "lower_mark_eV": -5.5, "upper_mark_eV": -4.1}, "Ta 5d": {"electrons_per_atom": 2.3, "centre_eV": -3.24, "lower_mark_eV": -5.4, "upper_mark_eV": -1.3}, "Te 5s": {"electrons_per_atom": 0.7, "centre_eV": -8.83, "lower_mark_eV": -9.1, "upper_mark_eV": -7.5}, "Te 5p": {"electrons_per_atom": 1.2, "centre_eV": -4.98, "lower_mark_eV": -5.5, "upper_mark_eV": -3.3}, "O 2p": {"electrons_per_atom": 4.9, "centre_eV": -1.96, "lower_mark_eV": -5.0, "upper_mark_eV": -0.4}}, "shares_within_0.3_eV_of_the_valence_band_top_percent": {"O 2p": 96, "the rest": 4}, "shares_within_0.3_eV_of_the_conduction_band_bottom_percent": {"Ta 5d": 37, "O 2p": 26, "Te 5s": 23, "the rest": 13}, "shares_of_the_highest_filled_state_percent": {"O 2p": 94, "the rest": 6}, "shares_of_the_lowest_empty_state_percent": {"Ta 5d": 36, "O 2p": 24, "Te 5s": 23, "the rest": 17}}, "ground_state": {"method": "r²SCAN", "program": "our DFT code", "energy_above_hull_meV_per_atom": 106, "magnetic_order": "none"}, "notes_on_the_results": {"notes": ["The highest energy at which Cs 5p holds most of the states is −5.13 eV, with no empty range between that and the next filled states.", "The remaining notes are on the crystal's structure and ground state.", "The crystal lies 106 meV per atom above another structure of this formula, one from our own calculations in space group Imma."]}, "run_times": {"this_property": ["Our DFT code, r²SCAN single point with density of states (9 atoms, 144 k-points, 1,296-point k-mesh for the density of states): 19 s on 16 vCPUs (Intel Xeon)."]}}